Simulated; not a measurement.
{"formula": "Cr5Ge3", "space_group": "I4/mcm", "property": "vacancy", "of": {"defect": "Cr vacancy", "site": ["Cr", "4b", 0, 0.5, 0.25], "charge": 0}, "method": {"name": "r²SCAN supercell, relaxed in a fixed cell", "program": "dft", "known_error": "In 25 pure metals the vacancy's energy was 0.3 eV from the measured one on average and up to 1.1 eV off; no alloy or metallic compound was checked, and of magnetic compounds only two oxides, whose O vacancies were 0.3 and 0.9 eV too high."}, "notes": ["It is in an antiferromagnetic supercell of 48 atoms that repeats every 9.7 Å.", "In the compound the chemical potential of Cr is at most its element's, and wherever it is lower, the vacancy costs less by as much.", "An element's sites are numbered in the order in which the structure lists them.", "The remaining notes are on the crystal's structure and ground state.", "r²SCAN can give a metal moments that are too large, or that the real one lacks, and can choose the wrong order.", "r²SCAN's large moments on Cr made several metals' volumes over 5% too large in our tests."], "caution": "The crystal's structure or ground state is in some doubt; see the notes after the results.", "structure": {"cell": {"a": 9.737, "c": 4.964}, "sites": [["Cr", "4b", 0, 0.5, 0.25], ["Cr", "16k", 0.0761, 0.2319, 0], ["Ge", "4a", 0, 0, 0.25], ["Ge", "8h", 0.1668, 0.6668, 0]], "relaxed_in": "r²SCAN", "starting_structure": "a calculated one from the Materials Project"}, "values": {"formation_energy_with_its_atom_put_in_its_element_eV": 0.44, "the_same_with_no_atom_moved_eV": 0.74, "element_as": "antiferromagnetic bcc Cr (space group Im-3m)", "change_of_net_moment_muB": 3.6}, "ground_state": {"method": "r²SCAN", "program": "dft", "energy_above_hull_meV_per_atom": 0, "magnetic_order": "antiferromagnetic"}, "notes_on_the_results": {"notes": ["Of the sites that DFT relaxed, the cheapest is Cr1.", "Relaxing moves the nearest atoms: 6 Cr by between 0.11 Å inwards and 0.06 Å outwards; 4 Ge by 0.12 Å inwards on average.", "A learned potential (PET-OMat) gave DFT its first guesses, and found no other low minimum by pushing the atoms around this vacancy. Also relaxed: Cr2, 0.11 eV higher (its largest move is Ge's 0.16 Å).", "The remaining notes are on the crystal's structure and ground state.", "In its magnetic order, a distortion shifts atoms by up to 0.08 Å, which is averaged out in the structure that is given."]}, "run_times": {"this_property": ["The learned potential PET-OMat, relaxations of a supercell with a vacancy (47 atoms, 2 defect positions): 22 s on 16 vCPUs (Intel Xeon).", "r²SCAN relaxation in a fixed cell, 3 runs (3×3×3 k-mesh, spin-polarised): from 75 s (48 atoms, 5 steps) to 3.3 min (47 atoms, 5 steps) on 16 vCPUs (AMD EPYC), summing to 6.1 min.", "r²SCAN single point, 5 runs (spin-polarised): from 59 s (47 atoms, 3×3×3 k-mesh) to 11 min (47 atoms, 200 k-points) on 16 vCPUs (AMD EPYC), summing to 23 min.", "r²SCAN single point (16 atoms, 81 k-points, spin-polarised): 29 s on 4 vCPUs (AMD EPYC).", "Together these used 7.8 vCPU-hours.", "Its runs, timed or not, include those on the perfect crystal, but not any shared ones behind its element's energy."]}}